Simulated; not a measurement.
{"formula": "Cu6MnTaS8", "space_group": "P-4m2", "property": "magnetic ground state among collinear orders", "method": {"name": "r²SCAN", "program": "dft", "known_error": "On insulators without a U in our tests, it told rightly whether a magnet has a net moment or is an antiferromagnet in 124 of 135, missed measured ordered moments by 0.4 μB on average, and gave an order to 9 of 22 that really have none. Its competing phases and elements may have used any of our builds. Put on one zero, their energies agreed within 0.13 meV per atom in nine of ten, but about one magnetic run in fifty ended in another state."}, "notes": ["The moments are spins alone, and a site's is that within a sphere whose radius is about 0.4 of its atom's shortest bond.", "A label such as Cu2 counts that element's sites, in the structure's order.", "The values with spin–orbit coupling rest on a further run, with no atom moved and the spins started along c. All the others leave it out."], "caution": "Some of these results are doubtful; see the notes after them.", "values": {"magnetic_order": "antiferromagnetic", "kind_of_order_is_decided_in_this_method": true, "net_moment_μB_per_formula_unit": 0.0, "site_moments_μB": {"Cu2": [0.06, -0.06], "Mn": [2.27, -2.27], "S2": [0.05, -0.05]}, "with_spin_orbit": {"sizes_of_spin_moments_μB": {"Mn": 2.27}}, "without_it_on_the_same_k_points": {"sizes_of_spin_moments_μB": {"Mn": 2.27}}, "list_of_orders": [{"order": "the ground state's order (spins opposed in none of the Mn–Mn pairs at 5.45 Å and all at 7.70 Å)", "energy_meV_per_magnetic_atom": -2.9}, {"order": "spins opposed in none of the Mn–Mn pairs at 5.45 Å and half at 7.70 Å", "energy_meV_per_magnetic_atom": -1.3}, {"order": "parallel spins", "energy_meV_per_magnetic_atom": 0}, {"order": "spins opposed in all of the Mn–Mn pairs at 5.45 Å and all at 7.70 Å", "energy_meV_per_magnetic_atom": 3.1}]}, "structure": {"cell": {"a": 7.698, "c": 5.453}, "sites": [["Cu", "1a", 0, 0, 0], ["Cu", "1b", 0.5, 0.5, 0], ["Cu", "4i", 0.253, 0.253, 0.5], ["Mn", "1c", 0.5, 0.5, 0.5], ["Ta", "1d", 0, 0, 0.5], ["S", "4j", 0.245, 0, 0.2563], ["S", "4k", 0.27, 0.5, 0.268]], "relaxed_in": "r²SCAN", "starting_structure": "a calculated one, made by putting other elements into a structure from the Materials Project or the Crystallography Open Database and relaxing it with the learned potential PET-OMat"}, "ground_state": {"method": "r²SCAN", "program": "dft", "energy_above_hull_meV_per_atom": 19}, "notes_on_the_results": {"notes": ["By their coarse meshes of k-points, the list's energies can be several meV off.", "Spins are parallel out to 5.45 Å, and opposed in all of the Mn–Mn pairs at 7.70 Å and in all at 9.43 Å. The spins form alternating (110) layers, 5.4 Å apart.", "This is the lowest state found from eight collinear starts. The list's distances and energies, per Mn, are from rougher runs with fewer k-points, on the structure relaxed from parallel spins. With the full k-points, and relaxed only where that promised a gain, this state lies 2.9 meV per Mn below parallel spins. Relaxing this order promised next to no gain, so its structure is the one to which the parallel start relaxed. The list leaves out further states, from +3.2 up.", "Without a U, the gap in r²SCAN of a compound with moments on an open d shell can be several times too narrow."]}}